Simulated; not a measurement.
{"subject": "Diffusion of one Rh adatom on bare NiAl(110)", "series": ["Adatoms on bare NiAl(110), in which the adatom changes", "Rh adatoms on bare faces of compounds and semiconductors, in which the substrate changes"], "substrate": "The cell has Al₃₂Ni₃₂ and one adatom, in 11.43 × 9.90 Å at 125°, and is 21.6 Å high. The slab was cut from the bulk crystal, with 4 atomic layers. The lowest 2 are held at the bulk's places. Its lattice constants are r²SCAN+rVV10's. The clean slab was relaxed in each semilocal method, also from one random shake, which found nothing lower by over 0.02 eV.", "method": {"r²SCAN+rVV10": "Plane-wave PAW in the DFT code, with a cutoff of 510 eV (the middle of a smooth one), 3 × 3 k-points centred on Γ, Gaussian smearing of 0.15 eV extrapolated to zero, and a dipole correction. Spin is collinear, with a free moment. Each site and saddle is converged to 0.03 eV/Å on DFT's own forces, and each saddle's DFT curvature along its path is negative or nearly zero, unless a doubt says otherwise. Forces had an SCF tolerance of 1e-6 eV an atom, which is looser than the default. Each energy had the default, and the program's search for lower electronic states.", "rev-vdW-DF2": "Converged in the same way in the same cell, with a cutoff of 420 eV. Its points began at r²SCAN+rVV10's, and it had no search of its own for other sites or paths.", "RPBE": "Converged in the same way in the same cell, with a cutoff of 420 eV. Its points began at r²SCAN+rVV10's, and it had no search of its own for other sites or paths.", "search": "The learned potential PET-OMat-S v1.0.0, corrected to this case's 11 r²SCAN+rVV10 points, proposed the structures. From 5 unlike places it found 2 sites and traced 3 paths between sites. Exchange with the surface's atoms isn't covered. Every energy here is DFT's, but which sites a saddle joins, and the stability of each point in other directions, rest on that corrected potential.", "left_out": "The energies have no zero-point or thermal part, and no spin–orbit coupling. The cell is neutral, and the surface has no defects but those named."}, "known_errors": ["Against 87 measured barriers on flat faces, mostly of metals, r²SCAN+rVV10's median error is 26% (0.08 eV), more often too high than too low, which misses our mark of 20%. Between cases that share an adatom or a substrate and differ by over 0.1 eV, it has the right order in 169 of 186 pairs, with a mean error of 47% of the mean difference. The measurements have errors too, and those of different laboratories sometimes differ severalfold. Only 9 of them aren't on metals (Ge(001), Si(001), TiO2(110), graphene), and there the median error is 31% (0.09 eV), or 26% in PBEsol.", "Against 26 measured adsorption energies of metal atoms, nearly all on metals, r²SCAN+rVV10's median error is 26% (0.53 eV; always guessing the measured median gives 15%), and it binds too strongly in 21. That misses our mark of 10%.", "A harder search from other starts, begun on another potential, was made for 19 random cases of this sort (4 slower ones, on the less symmetric faces above all, had not ended, and may do worse). It changed 1 of 18 barriers by over 0.03 eV (+0.12 eV), and 3 more had a value in only one of the searches. Rearranged structures are only met by chance, and it met one over 0.1 eV below the usual search's lowest in 4 of those cases. In one its lowest site was 0.1 eV (3%) lower.", "Thicker or wider slabs of this sort weren't tried with an adatom."], "meanings": "An adsorption energy is from the clean slab and the free atom, and is negative where the atom binds. A barrier for hopping is the highest saddle on the lowest route that was found from the adatom's lowest site to a copy of it, less that site's energy. A structure counts as rearranged, and not as a site, if an atom of the slab has left its place, or if the adatom lies over 2 Å below where it would touch the slab from above (by covalent radii).", "energies_eV": {"barrier for hopping, in the easiest direction": {"r²SCAN+rVV10": 0.486, "rev-vdW-DF2": 0.489, "RPBE": 0.433}, "adsorption energy": {"r²SCAN+rVV10": -4.603, "rev-vdW-DF2": -4.983, "RPBE": -4.104}}, "agreement_between_methods": ["The barrier for hopping spans 0.056 eV among these 3 methods, or 12% of their mean size.", "The adsorption energy spans 0.879 eV among these 3 methods, or 19% of their mean size.", "They agree on the sign of each energy that more than one of them gives."], "rates_per_second": {"about": "At 25, 100, 250 and 400 °C, for crossing one copy of that saddle from the site that its barrier counts from, by transition-state theory with no tunnelling or recrossing. Every method takes r²SCAN+rVV10's prefactors, which treat the adatom alone, on a held slab, as a quantum harmonic oscillator. The prefactors haven't been checked against measurements, and an error of 0.1 eV in a barrier changes a rate 49-fold at 25 °C and 5.6-fold at 400 °C.", "hopping, in the easiest direction": {"prefactor": "3.0e12, 3.0e12, 3.0e12, 3.0e12 (from vibrations of 3.4, 3.7 and 5.2 THz at the site, and 3.9 and 5.6 THz across the saddle)", "r²SCAN+rVV10": "1.8e4, 8.2e5, 6.3e7, 6.9e8", "rev-vdW-DF2": "1.6e4, 7.5e5, 5.9e7, 6.6e8", "RPBE": "1.5e5, 4.3e6, 2.0e8, 1.7e9", "fastest_over_slowest": "8.8, 5.7, 3.5, 2.6"}}, "routes_in_r²SCAN+rVV10": {"barrier for hopping, in the easiest direction": "Routes of this height span the whole plane. On the corrected potential one of them has 1 move, of 2.9 Å, and advances by (2.9, 0.0) Å."}, "sites_and_saddles_in_r²SCAN+rVV10": {"lowest site": {"nearest_neighbours_A": "2 Ni at 2.37, 2 Al at 2.44", "height_over_the_clean_slab's_outermost_atom_A": 1.47, "most_displaced_atom_of_the_slab": "Ni, by 0.33 Å", "adatom's_Bader_charge_e": -1.14, "adatom's_Hirshfeld_moment_muB": 0.46, "cell's_moment_muB": 1.24, "change_in_the_work_function_eV": -0.32, "atoms_around_the_adatom_A": "Rh 0.00 0.00 0.00; Ni -1.76 0.00 -1.59; Ni 1.76 0.00 -1.59; Al 0.00 1.98 -1.43; Al 0.00 -1.98 -1.43; Al 0.00 0.00 -3.44; Al -2.92 2.07 -1.46; Al 2.92 2.07 -1.46; Al 2.92 -2.07 -1.46; Al -2.92 -2.07 -1.46"}, "saddle of the hop": {"energy_over_the_lowest_site_eV": 0.486, "nearest_neighbours_A": "1 Ni at 2.29, 1 Al at 2.30", "height_over_the_clean_slab's_outermost_atom_A": 1.63, "most_displaced_atom_of_the_slab": "Ni, by 0.26 Å", "adatom's_Bader_charge_e": -0.85, "adatom's_Hirshfeld_moment_muB": 0.8, "cell's_moment_muB": 1.34, "change_in_the_work_function_eV": -0.37, "adatom's_rough_share_of_the_motion_along_the_path": 0.83, "atoms_around_the_adatom_A": "Rh 0.00 0.00 0.00; Ni -0.85 -0.90 -1.92; Al 0.77 1.41 -1.65; Al -2.04 1.25 -1.49; Ni 2.14 -0.70 -1.76; Al 0.73 -2.74 -1.58; Al 0.73 -0.72 -3.72; Ni -0.75 3.35 -1.83; Al -2.17 -2.81 -1.63; Ni -0.72 1.30 -3.74; Ni -3.56 -0.73 -1.83; Al 3.61 1.30 -1.64"}}, "clean_surface": {"work_function_eV": {"r²SCAN+rVV10": 4.87, "rev-vdW-DF2": 4.87, "RPBE": 4.61}, "top_layer's_d_band_centre_from_the_Fermi_level_eV": {"r²SCAN+rVV10": {"Ni": -1.64}}}, "free_atom": {"moment_muB": {"r²SCAN+rVV10": 3.0, "rev-vdW-DF2": 3.0, "RPBE": 3.0}}, "run_times": ["r²SCAN+rVV10 relaxation of a clean slab (64 atoms): 407 s on 16 vCPUs (AMD EPYC).", "search for sites and paths on the learned potential PET-OMat-S v1.0.0 (65 atoms): 114 s on 8 vCPUs (AMD EPYC).", "r²SCAN+rVV10 single points that steer the search in the DFT code, 4 runs (65 atoms): 99 to 203 s each on 16 vCPUs (AMD EPYC, Intel Xeon, Intel Xeon 6975P-C).", "search for sites and paths on the learned potential PET-OMat-S v1.0.0, corrected to the DFT points so far, 3 runs (65 atoms): 118 to 215 s each on 8 vCPUs (AMD EPYC, Intel Xeon).", "r²SCAN+rVV10 points that settle a minimum, and its search for lower states, in the DFT code (65 atoms): 538 s on 16 vCPUs (Intel Xeon).", "r²SCAN+rVV10 points that settle a saddle, and its search for lower states, in the DFT code (65 atoms): 295 s on 16 vCPUs (AMD EPYC 9R45).", "r²SCAN+rVV10 single point of a clean slab, with the search for lower states, in the DFT code (64 atoms): 502 s on 16 vCPUs (AMD EPYC).", "r²SCAN+rVV10 states of a free atom in the DFT code (1 atoms): 51 s on 8 vCPUs (AMD EPYC).", "r²SCAN+rVV10 single points for the adatom's vibrations in the DFT code, 2 runs (65 atoms): 365 to 606 s each on 16 vCPUs (Intel Xeon).", "rev-vdW-DF2 relaxation of a clean slab, 2 runs (64 atoms): 36 to 160 s each on 16 vCPUs (AMD EPYC).", "rev-vdW-DF2 single point of a clean slab, with the search for lower states, in the DFT code (64 atoms): 246 s on 16 vCPUs (Intel Xeon).", "rev-vdW-DF2 states of a free atom in the DFT code (1 atoms): 26 s on 8 vCPUs (AMD EPYC).", "rev-vdW-DF2 points that settle a minimum, and its search for lower states, in the DFT code (65 atoms): 310 s on 16 vCPUs (Intel Xeon).", "rev-vdW-DF2 points that settle a saddle, and its search for lower states, in the DFT code (65 atoms): 231 s on 16 vCPUs (AMD EPYC).", "RPBE relaxation of a clean slab, 2 runs (64 atoms): 27 to 177 s each on 16 vCPUs (AMD EPYC).", "RPBE single point of a clean slab, with the search for lower states, in the DFT code (64 atoms): 148 s on 16 vCPUs (AMD EPYC).", "RPBE states of a free atom in the DFT code (1 atoms): 13 s on 8 vCPUs (AMD EPYC).", "RPBE points that settle a minimum, and its search for lower states, in the DFT code (65 atoms): 291 s on 16 vCPUs (Intel Xeon).", "RPBE points that settle a saddle, and its search for lower states, in the DFT code (65 atoms): 354 s on 16 vCPUs (Intel Xeon)."]}